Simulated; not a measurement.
{"material": "amorphous SrTiO₃", "defect": "Cl in place of O", "method": "These results are calculated by density functional theory, in the hybrid HSE06 unless a key names another functional. The film is modelled by 6 periodic cells, with no surface, which were chosen from 8 for a low energy and a wide gap. First the learned potential PET-MAD-S 1.6 quenched them from the melt at about 60 K/ps, with springs to keep hot anions from pairing. r²SCAN then aged each by keeping whichever of over 100 local disturbances lowered it, and r²SCAN+rVV10 relaxed it to zero stress. Plain r²SCAN then relaxed its atoms once more. Each site is a random O atom of a cell. The film only relaxes about the defect, and isn't melted or annealed with it, so an impurity that was there during growth may be bonded otherwise. Our plane-wave PAW DFT code relaxed each charge at fixed volume and spin, first in r²SCAN (500 eV) from distorted starts and from the neighbouring charges' structures, and then in HSE06 (450 eV) from the best of those, at Γ. Spin–orbit coupling and zero-point motion are left out. Charged cells have Kumagai and Oba's correction, and vertical levels that of Gake et al., both in our own code, with the film's dielectric constants from perturbation theory in r²SCAN, at Γ in one to three of its cells.", "known_error": "In our tests, mostly on vacancies, H and main-group guests in oxides and nitrides, a site's thermodynamic level in HSE06 moved by 0.05 eV in VASP at the same structures (root mean square), by 0.2 in a cell four times as large, and by 0.2 with 60% more starts, which moved a mean of six sites by 0.1. Most hardly moved, and a few by 1 eV or more. Those starts moved HSE06's vertical levels by 0.4 eV, and formation energies in both HSE06 and r²SCAN by 0.2, apart from two sites in Si₃N₄. Where we compared them, HSE06's gaps of such cells lay from about 1.5 eV under measured ones (SiO₂ and AlN) to about 1 over (Nb₂O₅), so whether a level near an edge is in a real film's gap isn't settled.", "check_against_measurements": "In HSE06, eleven vertical levels in amorphous oxides were 0.9 eV from measured absorption, photoemission and detrapping energies (root mean square), which misses our bar of 0.6, though an absorption also has the attraction that these leave out. The error in a change was 1.2 eV, against 2.1 for predicting none. HSE06's thermodynamic levels in two silicate glasses failed against redox potentials in melts: under 80% of pairs were in order, and changes were worse than predicting none. A melt compensates each charge and these cells don't, and the errors follow the defect's charge, by about 1 eV for each unit.", "definitions": "A level is the Fermi level at which two relaxed charges are equal in energy, whatever barrier lies between them. A vertical level keeps the atoms of its first charge, and has no attraction between electron and hole. Each method's edges are its own highest filled and lowest empty levels of the same cell with nothing added. They can be tail states, and they and the film's own traps can lie on the miscoordinated atoms that a fast quench leaves. U is the level at which a charge gains an electron less that at which it loses one. It is given only at sites where every carrier is on or beside the defect, so its mean needn't be the difference of the mean levels. A carrier counts as spread if under about half of it lies in a sphere of 15 atoms' volume. So small a cell can't hold a shallow, hydrogen-like state. A state with no unpaired electron is spin-restricted. Each method has its own state of each charge, which is the lowest that it found, except that one with a spread carrier has to be 0.7 eV lower to count, and one with a carrier trapped elsewhere 0.5 eV. Charges that weren't tried can be lower, as the film itself can trap further carriers. A bond is any contact within 0.45 Å of the covalent radii's sum that no third atom bridges at over 80°. Formation energies have the Fermi level at the method's own valence edge, and exchange atoms with Cl₂ molecules and O₂ molecules. They leave out what the glass itself gained, where undoing the defect shows a gain.", "charges_tried": ["+1", "0", "−1"], "sites": 6, "levels": [{"charges": "+1/0", "above_valence_edge_in_hse06_ev": {"mean": 3.89, "standard_deviation": 0.15, "sites": 6}, "below_conduction_edge_in_hse06_ev": {"mean": 0.92, "standard_deviation": 0.26, "sites": 6}, "above_valence_edge_by_site_in_hse06_ev": [3.84, 3.99, 4.09, 3.76, 3.7, 3.96], "above_valence_edge_where_all_carriers_are_on_or_beside_the_defect_in_hse06_ev": {"mean": 3.94, "standard_deviation": 0.17, "sites": 4}, "above_valence_edge_in_r2scan_ev": {"mean": 3.17, "standard_deviation": 0.11, "sites": 6}, "notes_on_hse06": ["At 4 of the 6 sites the spin changes on the atoms beside the Cl, and hardly on the Cl itself.", "At 2 of the 6 sites a carrier lies mainly on the film's atoms beyond the defect's first neighbours at charge 0, in a trap that the film has anyway or that the defect made."]}, {"charges": "0/−1", "above_valence_edge_in_hse06_ev": {"mean": 4.07, "standard_deviation": 0.23, "sites": 6}, "below_conduction_edge_in_hse06_ev": {"mean": 0.73, "standard_deviation": 0.13, "sites": 6}, "above_valence_edge_by_site_in_hse06_ev": [4.18, 4.25, 3.75, 4.25, 4.19, 3.8], "above_valence_edge_in_r2scan_ev": {"mean": 3.53, "standard_deviation": 0.21, "sites": 6}, "notes_on_hse06": ["At 4 of the 6 sites a carrier lies mainly on the film's atoms beyond the defect's first neighbours at charge −1, in a trap that the film has anyway or that the defect made.", "At 2 of the 6 sites a carrier lies mainly on the film's atoms beyond the defect's first neighbours at charge 0 and −1, in a trap that the film has anyway or that the defect made."]}, {"charges": "+1/−1", "above_valence_edge_in_hse06_ev": {"mean": 3.98, "standard_deviation": 0.08, "sites": 6}, "below_conduction_edge_in_hse06_ev": {"mean": 0.83, "standard_deviation": 0.11, "sites": 6}, "above_valence_edge_by_site_in_hse06_ev": [4.01, 4.12, 3.92, 4.0, 3.95, 3.88], "above_valence_edge_in_r2scan_ev": {"mean": 3.35, "standard_deviation": 0.16, "sites": 6}, "notes_on_hse06": ["At all 6 sites a carrier lies mainly on the film's atoms beyond the defect's first neighbours at charge −1, in a trap that the film has anyway or that the defect made."]}], "vertical_levels": [{"from_charge": "0", "to_charge": "+1", "above_valence_edge_in_hse06_ev": {"mean": 2.65, "standard_deviation": 0.25, "sites": 4}, "below_conduction_edge_in_hse06_ev": {"mean": 2.16, "standard_deviation": 0.38, "sites": 4}, "above_valence_edge_by_site_in_hse06_ev": [null, 2.81, 2.8, null, 2.28, 2.72], "notes_on_hse06": ["At 2 of the 6 sites there is no value, as a carrier lay away from the defect, the orbital nearest the gap wasn't the defect's, the changed state wasn't found on it, or a calculation failed. The mean leaves such sites out."]}], "states_in_hse06": [{"charge": "+1", "sites_where_it_is_the_lowest_of_the_charges_tried_somewhere_in_the_gap": 6, "sites_by_unpaired_electrons": {"0": 6}, "bonds_of_the_added_Cl": {"Sr": {"mean_number": 3.2, "mean_length_angstrom": 2.9}, "Ti": {"mean_number": 1.3, "mean_length_angstrom": 2.69}}, "formation_energy_in_hse06_ev": {"mean": -1.34, "standard_deviation": 0.58, "sites": 6}, "formation_energy_in_r2scan_ev": {"mean": -0.55, "standard_deviation": 0.57, "sites": 6}}, {"charge": "0", "sites_by_where_its_carriers_lie": {"on or beside the defect": 4, "some trapped elsewhere in the film": 2}, "sites_where_it_is_the_lowest_of_the_charges_tried_somewhere_in_the_gap": 4, "sites_by_unpaired_electrons": {"1": 6}, "sites_by_element_with_most_spin": {"Ti": 6}, "the_guests_spin_and_bonds_are_of": "the 4 of these sites with no carrier elsewhere", "spin_on_the_added_Cl_where_the_state_has_unpaired_electrons": {"mean": 0.01, "standard_deviation": 0.01, "sites": 4}, "bonds_of_the_added_Cl": {"Sr": {"mean_number": 3.0, "mean_length_angstrom": 2.86}, "Ti": {"mean_number": 1.5, "mean_length_angstrom": 2.66}}, "formation_energy_in_hse06_ev": {"mean": 2.55, "standard_deviation": 0.51, "sites": 6}, "formation_energy_in_r2scan_ev": {"mean": 2.62, "standard_deviation": 0.52, "sites": 6}}, {"charge": "−1", "sites_by_where_its_carriers_lie": {"some trapped elsewhere in the film": 6}, "sites_where_it_is_the_lowest_of_the_charges_tried_somewhere_in_the_gap": 6, "sites_by_unpaired_electrons": {"2": 6}, "sites_by_element_with_most_spin": {"Ti": 6}, "spin_on_the_added_Cl_where_the_state_has_unpaired_electrons": {"mean": 0.01, "standard_deviation": 0.01, "sites": 6}, "bonds_of_the_added_Cl": {"Sr": {"mean_number": 3.2, "mean_length_angstrom": 2.9}, "Ti": {"mean_number": 1.2, "mean_length_angstrom": 2.63}}, "formation_energy_in_hse06_ev": {"mean": 6.62, "standard_deviation": 0.55, "sites": 6}, "formation_energy_in_r2scan_ev": {"mean": 6.15, "standard_deviation": 0.48, "sites": 6}}], "film": {"cells": 6, "atoms_in_a_cell": {"O": 63, "Sr": 21, "Ti": 21}, "atoms_of_all_its_cells_by_number_of_bonds_in_r2scan": {"O": {"2": 2, "3": 56, "4": 251, "5": 65, "6": 4}, "Sr": {"4": 1, "5": 1, "6": 40, "7": 49, "8": 28, "9": 6, "11": 1}, "Ti": {"4": 16, "5": 76, "6": 34}}, "density_in_r2scan_rvv10_g_per_cm3": 4.22, "static_dielectric_constant_in_r2scan": 15.33, "electronic_dielectric_constant_in_r2scan": 3.77, "gap_in_hse06_ev": 4.81, "gap_in_r2scan_ev": 3.46, "cells_found_to_trap_one_hole_stably_with_nothing_added_in_hse06": "6 of 6", "level_of_that_hole_above_valence_edge_in_hse06_ev": {"mean": 0.97, "standard_deviation": 0.1, "sites": 6}, "cells_found_to_trap_one_electron_stably_with_nothing_added_in_hse06": "6 of 6", "level_of_that_electron_above_valence_edge_in_hse06_ev": {"mean": 4.03, "standard_deviation": 0.15, "sites": 6}}, "run_times": ["a batch of r²SCAN relaxations in our DFT code, 94 runs (105 atoms): 13 to 962 s each on 16 vCPUs (AMD EPYC).", "a batch of HSE06 relaxations in our DFT code, 44 runs (2 to 105 atoms): 10 to 1,027 s each on 16 vCPUs (AMD EPYC, Intel Xeon).", "a batch of HSE06 single points in our DFT code, 4 runs (105 atoms): 47 to 53 s each on 16 vCPUs (AMD EPYC)."]}